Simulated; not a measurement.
{"formula": "V2Ni2Rh", "space_group": "C2/m", "property": "electric field gradients and quadrupole couplings", "method": {"name": "r²SCAN", "program": "our DFT code", "known_error": "In our tests on 74 crystals, none a known magnet or with a U, 83 quadrupole couplings lay typically 10% from the measured ones, but small ones can be far off, and in four salts with nearly degenerate d orbitals Fe's Mössbauer splittings were mostly 1.6 to 3 times too large."}, "notes": ["The gradients are for atoms at rest. Vzz is the tensor's principal value of largest size. A coupling is the size of eQVzz/h, for the isotope's tabulated quadrupole moment Q (Stone, IAEA, INDC(NDS)-0833, 2021).", "The gradient at Ni is less sure than the known error says. In our repeats of gradients over 0.3 × 10²¹ V/m² that passed our other checks, our DFT code's and VASP's sizes differed by over a quarter at 17 of 48 sites of Ni and 12 of 44 of Ir, against 4% of all others.", "The gradients are those of the magnetic state, whose order, uneven filling of the orbitals or slight distortion can give a site a gradient or an asymmetry that the structure's symmetry forbids. Where it makes a site's atoms differ, the largest is given. An NQR line leaves out the hyperfine field of that order, which would split it.", "The remaining notes are on the crystal's structure and ground state.", "r²SCAN can give a metal moments that are too large, or that the real one lacks, and can choose the wrong order."], "caution": "Some of these results are doubtful; see the notes after them.", "values": {"sites": {"V": {"Vzz_1e21_V_per_m2": -0.69, "asymmetry": 0.36, "Vzz_axis": "along b", "isotope": "51V", "quadrupole_coupling_size_MHz": 0.865, "highest_NQR_line_MHz": 0.183}, "Ni": {"Vzz_1e21_V_per_m2": -1.52, "asymmetry": 0.11, "isotope": "61Ni", "quadrupole_coupling_size_MHz": 5.96, "highest_NQR_line_MHz": 2.98}, "Rh": {"Vzz_1e21_V_per_m2": -7.36, "asymmetry": 0.1}}}, "structure": {"cell": {"a": 8.125, "b": 3.619, "c": 5.789, "beta": 134.15}, "sites": [["V", "4i", 0.4171, 0, 0.2115], ["Ni", "4i", 0.195, 0, 0.5962], ["Rh", "2a", 0, 0, 0]], "relaxed_in": "r²SCAN", "starting_structure": "a calculated one from the Alexandria database"}, "ground_state": {"method": "r²SCAN", "program": "our DFT code", "energy_above_hull_meV_per_atom": 86, "magnetic_order": "antiferromagnetic"}, "notes_on_the_results": {"notes": ["By Löwdin's projections, V's d orbitals hold 3.92 electrons, and dxy + dx²−y² − (dxz + dyz)/2 − dz² is −0.02, with z along the axis of Vzz. These counts move charge from anions to cations, so they compare only between sites with like neighbours, and to about 0.03 electron. A positive imbalance makes Vzz more positive, but uneven p orbitals, which aren't counted, often outweigh it.", "At Ni and Rh, a coarser mesh of k-points may change the gradient by up to a quarter, or by 0.04 × 10²¹ V/m² where it is small."]}, "run_times": {"this_property": ["Our DFT code, r²SCAN single point with electric field gradients, 2 runs (10 atoms, spin-polarised): 2.2 min (1,536 k-points) and 10 min (3,456 k-points) on 16 vCPUs.", "Our DFT code, r²SCAN single point (10 atoms, 800 k-points, spin-polarised): 72 s on 16 vCPUs (AMD EPYC).", "Together these used 3.7 vCPU-hours."]}}